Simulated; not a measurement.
{"formula": "In2WO6", "space_group": "P4_2/mnm", "property": "effective masses", "method": {"name": "r²SCAN without spin–orbit coupling or phonons, as the bare bands' conductivity masses, averaged over each edge's carriers at 300 K", "program": "The DFT code and BoltzTraP2 26.3.1", "known_error": "In our tests against HSE06 with spin–orbit coupling, r²SCAN's mean masses were 8% off for the electrons of 12 semiconductors and 13% off for the holes of nine, which were mostly too light."}, "notes": ["A carrier's mass is the harmonic mean over directions.", "The distance to the next band is the least at one k-point, among the states within 0.1 eV of the edge.", "The remaining notes are on the crystal's structure and ground state.", "The gap in r²SCAN is typically 20 to 30% too narrow, by our tests."], "values": {"electron_mass_mₑ": 0.65, "electron_masses_by_direction_mₑ": {"in the ab plane": 0.98, "along c": 0.39}, "electron_density_of_states_mass_mₑ": 0.69, "effective_density_of_conduction_states_at_300_K_per_cm3": 1.4e+19, "conduction_bottom_at": "Γ", "distance_to_the_next_conduction_band_eV": 1.27, "hole_mass_mₑ": 2.2, "hole_masses_by_direction_mₑ": {"in the ab plane": 2.1, "along c": 2.5}, "hole_density_of_states_mass_mₑ": 2.1, "effective_density_of_valence_states_at_300_K_per_cm3": 7.5e+19, "valence_top_at": "Γ", "distance_to_the_next_valence_band_eV": 0.2}, "structure": {"cell": {"a": 4.817, "c": 9.561}, "sites": [["In", "4e", 0, 0, 0.3355], ["W", "2a", 0, 0, 0], ["O", "4f", 0.2829, 0.2829, 0], ["O", "8j", 0.3117, 0.3117, 0.3504]], "relaxed_in": "r²SCAN", "starting_structure": "a calculated one from the Alexandria database"}, "ground_state": {"method": "r²SCAN", "program": "dft", "energy_above_hull_meV_per_atom": 23, "magnetic_order": "none"}, "notes_on_the_results": {"notes": ["The remaining notes are on the crystal's structure and ground state.", "The crystal lies 23 meV per atom above another structure of this formula, one built by analogy with a form of Fe₂WO₆, in space group Pbcn."]}, "run_times": {"this_property": ["r²SCAN single point with band energies (18 atoms, 75 k-points, bands at 32 k-points): 8 s on 4 vCPUs (AMD EPYC).", "r²SCAN single point with band energies, 5 runs (18 atoms, 75 k-points): from 6 s (bands at 99 k-points) to 14 s (bands at 320 k-points) on 16 vCPUs (AMD EPYC), summing to 48 s.", "BoltzTraP2, band interpolation and Boltzmann transport (18 atoms, 4 bands, 260 irreducible k-points): 8 s on 4 vCPUs (AMD EPYC).", "Together these used 14 vCPU-minutes."]}}